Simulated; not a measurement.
{"material": "amorphous SiO₂/largely crystalline HfO₂ with an oxide layer of 50% Ac and 50% P", "family": "dipole layers between amorphous silica and largely crystalline hafnia", "design": {"dopant": "P", "codopant": "Ac", "share": 50}, "added_cations_1e14_per_cm2": {"Ac": 3.63, "P": 3.63}, "method": "Learned potentials made this structure. NEP89 quenched the two films, and PET-MAD relaxed them, and then, with every mass set to 25 u, melted the middle of the stack at 5000 K, held it at 3200 K for 4.5 ps, cooled it to 1400 K in 9 ps and then to 100 K, and relaxed it. r²SCAN at 500 eV (PAW, Γ point, dipole correction) then relaxed it for up to 12 steps, towards 0.12 eV/Å. Atoms tagged 0 stayed where the potentials put them, and those tagged 2 moved as one body. The undoped stacks' and crystalline oxides' values were calculated beforehand in the DFT code, with the same PAW files. A threshold shift is the vacuum step of a blank, which is the same stack with a layer of HfO₂, less this stack's. In trials with P alone, no chain of bonds joined the silica to the hafnia in 3 of 16 cells. The shift of such a cell is that of two separate faces with the oxide between them, and not of a bonded gate stack.", "check_against_measurements": "This method missed its check: for six elements, differences between mean shifts were 0.32 V off, where 0.25 was allowed and predicting no change gives 0.44. That supports a large change's direction, and not its size. The other quantities are unchecked. No measured shift was compared for Ac. No measured shift was compared for P.", "limits": "There is no silicon channel, gate metal or fixed charge, and the layer was put at the interface by hand. The potentials have no explicit long-range electrostatics. PET-MAD's energies favour large dipoles more than r²SCAN's do, so it probably exaggerates differences between layers. The slab's free faces can set its gap. The melt's height is fixed by an assumed volume for each oxide, which the added thickness mostly repeats.", "note": "This is one small glass. Its step scatters from glass to glass by 0.6 to 1.2 V, depending on the layer, so only the mean of many is a prediction. A state's shares are as the DFT code divides it among the atoms, and another division would give other shares.", "zero_of_the_shifts": "The blank only adds HfO₂ to HfO₂, which should shift nothing, yet its vacuum step lies 0.26 ± 0.05 V from that of the stack with no layer, for an unknown cause. So the zero of these shifts is unsure by about that much, and those from the blank were mostly more negative than the measured ones.", "threshold_shift_of_all_cells_V": {"mean": -0.328, "standard_error": 0.091, "cells": 127, "mean_from_the_stack_with_no_layer": -0.067}, "r2SCAN": {"vacuum_step_hafnia_less_silica_eV": -1.036, "slab_gap_eV": 4.517, "highest_filled_state_shares": {"O": 0.95, "Si": 0.0, "Hf": 0.04, "P": 0.0, "Ac": 0.0}, "lowest_empty_state_shares": {"O": 0.4, "Si": 0.0, "Hf": 0.6, "P": 0.0, "Ac": 0.0}, "threshold_shift_V": -0.859, "largest_force_left_eV_per_angstrom": 0.119, "dopants": {"Ac": {"effective_coordination_number": 6.36, "oxygen_bond_angstrom": 2.56, "share_of_its_oxygens_on_Si": 0.43, "share_of_its_oxygens_on_Hf": 0.33}, "P": {"effective_coordination_number": 3.95, "oxygen_bond_angstrom": 1.539, "share_of_its_oxygens_on_Si": 0.12, "share_of_its_oxygens_on_Hf": 0.44}}, "Si_O_Si_bridges": 43, "oxygens_on_one_Si": 9, "O_O_bonds": 0}, "structure_from_the_learned_potentials": {"cell_angstrom": [10.5, 10.5, 30.0], "elements": "O O O O Si Si O Si Si Si Si O O Si O O O O Si O O O Si O O O Si Si O Si Si Si Si O O O O Si O O O Si O Si O O O O Si O O O O O O Si Si O Si O O O O O Si O O O O Si O O Hf O O O O O O O O O O O O O O Hf O Hf O Hf O O Hf O O O O O Hf Hf O Hf O O O O O Hf O Hf Hf Hf O Hf O Hf O Hf O O O O O O Hf Hf Hf O Hf O O O Hf Hf Hf O O O O Hf Hf O O O P O O O P Ac O P O O O Ac Ac O Ac O O O O P O O", "tags": "111001101011111101001001001001000101011101111011100000110100111010100101112111121122211222112212121121212222222112221212121211122212112121121112111111111111111111111111", "positions_angstrom": [[0.935, 9.469, 12.22], [2.289, 6.717, 15.43], [7.545, 2.589, 17.215], [1.158, 9.436, 7.227], [10.282, 9.322, 8.033], [5.972, 6.291, 12.719], [5.216, 1.689, 12.028], [3.871, 9.848, 6.541], [0.018, 6.0, 12.007], [7.702, 5.45, 6.492], [3.71, 0.263, 9.402], [5.059, 6.628, 11.369], [10.108, 1.209, 10.684], [7.635, 8.924, 12.804], [10.132, 7.357, 11.24], [1.245, 5.342, 11.181], [6.388, 6.367, 6.293], [2.836, 10.388, 14.134], [8.786, 3.986, 8.886], [4.925, 8.612, 6.371], [10.244, 4.586, 9.177], [4.45, 1.598, 8.862], [5.206, 7.167, 7.054], [6.63, 4.778, 12.442], [5.641, 7.363, 8.619], [8.546, 9.056, 5.453], [0.913, 6.13, 15.01], [4.771, 2.083, 7.349], [7.656, 3.997, 5.758], [1.229, 4.49, 9.788], [1.164, 9.407, 5.615], [3.706, 4.853, 7.949], [9.131, 0.048, 5.856], [4.822, 5.002, 9.183], [3.899, 6.18, 7.014], [8.054, 3.576, 10.282], [9.299, 10.493, 7.486], [7.771, 4.832, 11.288], [7.352, 0.858, 10.631], [7.289, 7.35, 12.694], [9.624, 7.906, 7.572], [1.459, 0.095, 13.326], [9.196, 5.091, 12.007], [8.729, 0.862, 11.49], [4.822, 10.143, 10.406], [0.422, 7.996, 5.207], [2.255, 0.532, 10.079], [7.206, 5.994, 10.294], [5.65, 6.266, 9.845], [3.931, 3.467, 7.117], [6.352, 2.299, 7.217], [4.395, 0.877, 6.306], [0.125, 0.099, 5.149], [2.744, 9.601, 5.356], [6.36, 9.814, 12.438], [1.231, 1.54, 10.837], [9.46, 7.758, 5.937], [8.844, 9.536, 11.672], [7.792, 2.586, 6.563], [8.871, 6.288, 5.717], [0.366, 6.408, 13.523], [8.674, 1.309, 12.989], [8.226, 9.127, 14.265], [8.246, 1.367, 5.574], [5.9, 0.443, 11.331], [8.867, 2.793, 7.775], [1.55, 2.971, 10.203], [2.251, 5.004, 8.648], [7.91, 5.144, 8.098], [10.348, 8.919, 11.167], [3.472, 9.816, 8.129], [0.029, 9.32, 9.629], [1.75, 2.653, 18.723], [7.986, 4.793, 15.99], [1.428, 9.546, 24.848], [7.995, 7.855, 19.378], [0.554, 4.414, 19.017], [2.448, 3.856, 16.955], [5.963, 3.968, 19.671], [6.67, 6.048, 24.85], [3.067, 9.539, 21.204], [0.327, 6.198, 20.85], [1.742, 7.796, 23.031], [9.486, 9.551, 24.798], [9.482, 6.055, 24.805], [3.968, 10.486, 16.672], [3.235, 7.254, 18.872], [5.523, 0.798, 24.419], [4.273, 4.305, 22.838], [8.115, 6.051, 23.329], [8.564, 0.772, 19.13], [4.073, 7.825, 20.635], [4.273, 0.798, 22.833], [6.998, 4.3, 23.035], [7.046, 5.912, 19.492], [6.997, 0.799, 23.034], [2.958, 6.04, 21.195], [4.229, 6.058, 24.796], [8.356, 5.979, 21.185], [3.33, 4.256, 14.639], [5.527, 4.3, 24.422], [4.166, 0.695, 20.608], [6.997, 7.8, 23.037], [4.335, 4.398, 20.752], [1.746, 0.798, 23.031], [9.525, 0.799, 22.844], [9.484, 2.549, 24.799], [6.672, 9.55, 24.85], [1.743, 4.302, 23.025], [2.861, 9.547, 23.314], [4.23, 9.55, 24.788], [9.82, 0.698, 20.753], [1.968, 0.236, 16.108], [0.28, 0.798, 24.426], [9.524, 4.302, 22.846], [5.522, 7.799, 24.423], [5.999, 0.284, 15.273], [0.281, 4.298, 24.426], [8.25, 9.621, 21.218], [0.278, 7.796, 24.429], [0.204, 9.476, 20.44], [1.427, 6.044, 24.849], [6.376, 9.956, 17.533], [1.427, 2.551, 24.842], [8.421, 4.385, 19.169], [3.534, 2.574, 21.251], [7.391, 2.556, 19.31], [2.863, 6.049, 23.317], [8.113, 9.55, 23.327], [4.23, 2.55, 24.787], [9.773, 4.32, 20.65], [6.671, 2.549, 24.846], [6.058, 1.156, 19.922], [5.463, 6.283, 20.655], [8.115, 2.549, 23.325], [9.586, 7.854, 20.704], [2.862, 2.551, 23.313], [3.058, 4.362, 19.251], [8.441, 2.596, 21.115], [9.525, 7.796, 22.844], [3.074, 1.223, 19.09], [1.753, 5.983, 19.449], [7.134, 9.761, 19.439], [4.272, 7.798, 22.835], [5.597, 3.902, 16.272], [0.473, 2.302, 20.351], [7.083, 3.582, 16.082], [0.958, 1.424, 17.341], [5.273, 8.428, 15.942], [6.38, 6.426, 17.715], [5.361, 9.892, 16.353], [8.637, 0.774, 15.326], [1.243, 8.937, 16.78], [0.041, 8.072, 17.133], [2.166, 2.183, 15.124], [9.238, 8.838, 17.012], [0.852, 4.453, 15.136], [7.588, 7.167, 15.786], [4.256, 6.061, 16.472], [10.31, 6.882, 16.039], [4.764, 2.158, 14.188], [0.252, 7.349, 18.475], [7.189, 2.737, 14.791], [0.434, 0.161, 14.61], [5.493, 6.318, 14.232], [2.188, 3.671, 15.462], [1.55, 1.466, 12.425], [5.372, 9.256, 20.164]]}, "structure_after_r2SCAN": {"cell_angstrom": [10.5, 10.5, 30.0], "elements": "O O O O Si Si O Si Si Si Si O O Si O O O O Si O O O Si O O O Si Si O Si Si Si Si O O O O Si O O O Si O Si O O O O Si O O O O O O Si Si O Si O O O O O Si O O O O Si O O Hf O O O O O O O O O O O O O O Hf O Hf O Hf O O Hf O O O O O Hf Hf O Hf O O O O O Hf O Hf Hf Hf O Hf O Hf O Hf O O O O O O Hf Hf Hf O Hf O O O Hf Hf Hf O O O O Hf Hf O O O P O O O P Ac O P O O O Ac Ac O Ac O O O O P O O", "tags": "111001101011111101001001001001000101011101111011100000110100111010100101112111121122211222112212121121212222222112221212121211122212112121121112111111111111111111111111", "positions_angstrom": [[0.918, 9.469, 12.198], [2.236, 6.857, 15.325], [7.502, 2.757, 17.103], [1.158, 9.436, 7.227], [10.282, 9.322, 8.033], [5.966, 6.347, 12.673], [5.242, 1.722, 11.903], [3.871, 9.848, 6.541], [-0.003, 6.02, 11.956], [7.702, 5.45, 6.492], [3.707, 0.264, 9.4], [5.044, 6.661, 11.327], [10.086, 1.225, 10.553], [7.644, 8.954, 12.721], [10.143, 7.348, 11.124], [1.24, 5.319, 11.184], [6.388, 6.367, 6.293], [2.826, 10.495, 14.055], [8.786, 3.986, 8.886], [4.925, 8.612, 6.371], [10.24, 4.587, 9.172], [4.45, 1.598, 8.862], [5.206, 7.167, 7.054], [6.599, 4.815, 12.419], [5.641, 7.363, 8.619], [8.546, 9.056, 5.453], [0.859, 6.263, 14.931], [4.771, 2.083, 7.349], [7.656, 3.997, 5.758], [1.226, 4.487, 9.781], [1.164, 9.407, 5.615], [3.706, 4.853, 7.949], [9.131, 0.048, 5.856], [4.825, 4.998, 9.168], [3.899, 6.18, 7.014], [8.036, 3.577, 10.27], [9.299, 10.493, 7.486], [7.748, 4.835, 11.278], [7.35, 0.828, 10.51], [7.31, 7.373, 12.613], [9.624, 7.906, 7.572], [1.423, 0.13, 13.28], [9.182, 5.103, 11.971], [8.718, 0.874, 11.379], [4.813, 10.118, 10.375], [0.422, 7.996, 5.207], [2.25, 0.528, 10.062], [7.196, 5.989, 10.267], [5.644, 6.266, 9.832], [3.931, 3.467, 7.117], [6.352, 2.299, 7.217], [4.395, 0.877, 6.306], [0.125, 0.099, 5.149], [2.744, 9.601, 5.356], [6.365, 9.816, 12.346], [1.198, 1.54, 10.77], [9.46, 7.758, 5.937], [8.845, 9.537, 11.586], [7.792, 2.586, 6.563], [8.871, 6.288, 5.717], [0.298, 6.529, 13.448], [8.68, 1.339, 12.865], [8.241, 9.186, 14.169], [8.246, 1.367, 5.574], [5.909, 0.449, 11.254], [8.867, 2.793, 7.775], [1.557, 2.963, 10.14], [2.251, 5.004, 8.648], [7.91, 5.144, 8.098], [10.351, 8.912, 11.132], [3.472, 9.816, 8.129], [0.062, 9.34, 9.608], [1.726, 2.877, 18.593], [7.898, 4.893, 15.79], [1.391, 9.809, 24.721], [7.927, 8.081, 19.271], [0.533, 4.64, 18.926], [2.368, 3.997, 16.827], [5.937, 4.186, 19.618], [6.634, 6.311, 24.724], [3.026, 9.814, 21.085], [0.269, 6.437, 20.753], [1.706, 8.059, 22.904], [9.449, 9.814, 24.671], [9.446, 6.318, 24.678], [3.953, 10.66, 16.557], [3.133, 7.544, 18.778], [5.486, 1.061, 24.292], [4.236, 4.568, 22.711], [8.078, 6.315, 23.202], [8.521, 1.0, 19.006], [4.009, 8.09, 20.498], [4.236, 1.062, 22.706], [6.962, 4.563, 22.908], [6.99, 6.13, 19.4], [6.961, 1.063, 22.908], [2.895, 6.289, 21.079], [4.192, 6.321, 24.669], [8.307, 6.224, 21.08], [3.246, 4.369, 14.51], [5.49, 4.563, 24.295], [4.14, 0.949, 20.479], [6.96, 8.063, 22.91], [4.276, 4.653, 20.61], [1.709, 1.061, 22.904], [9.488, 1.063, 22.718], [9.448, 2.813, 24.672], [6.635, 9.813, 24.724], [1.707, 4.565, 22.898], [2.824, 9.811, 23.188], [4.193, 9.814, 24.661], [9.766, 0.932, 20.62], [1.942, 0.381, 16.042], [0.244, 1.061, 24.299], [9.487, 4.565, 22.719], [5.486, 8.062, 24.296], [5.963, 0.338, 15.107], [0.244, 4.562, 24.299], [8.198, 9.87, 21.097], [0.241, 8.06, 24.302], [0.153, 9.706, 20.351], [1.39, 6.308, 24.722], [6.364, 10.128, 17.394], [1.391, 2.815, 24.715], [8.392, 4.616, 19.051], [3.444, 2.836, 21.117], [7.353, 2.786, 19.18], [2.827, 6.313, 23.19], [8.076, 9.813, 23.2], [4.193, 2.814, 24.66], [9.733, 4.551, 20.525], [6.635, 2.812, 24.719], [6.039, 1.383, 19.824], [5.384, 6.534, 20.519], [8.078, 2.812, 23.198], [9.528, 8.089, 20.574], [2.825, 2.814, 23.186], [3.055, 4.666, 19.068], [8.406, 2.835, 20.998], [9.489, 8.06, 22.718], [3.128, 1.517, 18.936], [1.696, 6.24, 19.343], [7.081, 9.992, 19.306], [4.236, 8.061, 22.708], [5.512, 3.953, 16.117], [0.43, 2.517, 20.217], [7.003, 3.682, 15.92], [0.945, 1.575, 17.285], [5.202, 8.537, 15.905], [6.343, 6.523, 17.613], [5.323, 10.011, 16.229], [8.591, 0.858, 15.274], [1.22, 9.084, 16.712], [-0.007, 8.249, 17.026], [2.06, 2.308, 15.014], [9.202, 9.026, 16.888], [0.773, 4.585, 15.034], [7.542, 7.277, 15.664], [4.188, 6.137, 16.396], [10.273, 7.032, 15.969], [4.669, 2.222, 14.066], [0.163, 7.55, 18.391], [7.127, 2.787, 14.673], [0.419, 0.202, 14.57], [5.475, 6.434, 14.171], [2.111, 3.796, 15.334], [1.452, 1.49, 12.363], [5.303, 9.502, 19.998]]}, "run_times": ["melt and quench of 2 cells with the learned potential PET-MAD, 64 runs (168 atoms): 2,144 to 7,727 s each on 4 vCPUs (AMD EPYC, Intel Xeon).", "r²SCAN relaxation, 127 runs (168 atoms): 392 to 2,006 s each on 16 vCPUs (AMD EPYC, Intel Xeon).", "HSE06 single point, 4 runs (168 atoms): 931 to 1,715 s each on 16 vCPUs (AMD EPYC, Intel Xeon)."]}